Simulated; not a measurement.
{"formula": "Rb5Ti2F12", "space_group": "P1", "property": "refractive index and optical absorption", "method": {"name": "r²SCAN+U by independent particles, moved to HSE06's gap, without excitons, local fields, phonons or spin–orbit coupling", "program": "dft", "known_error": "We have no test on magnets, and in our tests on 54 other crystals with direct gaps over 1.2 eV, it missed the refractive index measured below the gap by 3% on average."}, "notes": ["HSE06 can hold up moments and open a false gap in a compound that is really a metal, as many with one d electron or a mixed valence are.", "The onsets share the error of HSE06's gap. In our tests on 44 magnetic insulators of 3d metals, HSE06 missed the measured gap, mostly an edge of absorption, by 0.7 eV on average, and was usually too wide.", "Coordinates of k are in the reciprocal axes of the conventional cell.", "The remaining notes are on the crystal's structure and ground state.", "In our tests on five chlorides and bromides, the gap in r²SCAN with a U was up to 1.5 eV too narrow. We have tested no fluoride, whose gap may be several eV too narrow.", "r²SCAN+U can choose the wrong magnetic order, or give one to a crystal that really has none.", "A U can give moments to a compound with one d electron that really has none, as it does the metal SrVO₃, and VO₂, whose ions really pair."], "caution": "Some of these results are doubtful; see the notes after them.", "values": {"refractive_index_at_long_wavelengths": 1.46, "electronic_permittivity": 2.12, "refractive_index_at_589_nm": 1.46, "refractive_index_at_589_nm_by_polarisation": {"at 45° from b": 1.46, "at 24° from a": 1.46, "another way at 45° from b": 1.47}, "birefringence_at_long_wavelengths": 0.01, "birefringence_at_589_nm": 0.011, "abbe_number": null, "onset_of_direct_absorption_at_1_per_μm_eV": 6.23, "onset_above_band_gap_eV": 4.76, "onset_of_direct_absorption_at_10_per_μm_eV": 7.17, "direct_absorption_at_589_nm_per_μm": 0, "efficiency_of_an_ideal_solar_cell_0.5_μm_thick_by_direct_absorption_percent": 1.2}, "structure": {"cell": {"a": 6.247, "b": 7.352, "c": 8.674, "alpha": 84.7, "beta": 84.65, "gamma": 67.57}, "sites": [["Rb", "1a", 0, 0, 0], ["Rb", "1a", 0.0425, 0.844, 0.4348], ["Rb", "1a", 0.2952, 0.4072, 0.1056], ["Rb", "1a", 0.525, 0.815, 0.7427], ["Rb", "1a", 0.7632, 0.3937, 0.3853], ["Ti", "1a", 0.2196, 0.3602, 0.6549], ["Ti", "1a", 0.5373, 0.9013, 0.2096], ["F", "1a", 0.1414, 0.1523, 0.6018], ["F", "1a", 0.1322, 0.3013, 0.8595], ["F", "1a", 0.2824, 0.4332, 0.4468], ["F", "1a", 0.2738, 0.5751, 0.7254], ["F", "1a", 0.2023, 1.0916, 0.2353], ["F", "1a", 0.5305, 0.1986, 0.6656], ["F", "1a", 0.4114, 0.7155, 0.1343], ["F", "1a", 0.5225, 0.805, 0.4231], ["F", "1a", 0.5581, 0.9965, -0.0047], ["F", "1a", 0.6736, 0.0984, 0.2567], ["F", "1a", 0.9119, 0.539, 0.6251], ["F", "1a", 0.8685, 0.7053, 0.1884]], "relaxed_in": "r²SCAN+U (U = 1.4 eV on Ti)", "starting_structure": "a calculated one from the Alexandria database"}, "ground_state": {"method": "r²SCAN+U", "program": "dft", "energy_above_hull_meV_per_atom": 35, "magnetic_order": "ferromagnetic", "kind_of_order_is_decided_in_this_method": false}, "notes_on_the_results": {"notes": ["Every transition is moved up by 1.08 eV, which makes the least direct gap 1.49 eV, as in HSE06. That is also its band gap, to within 0.02 eV.", "The transition across r²SCAN+U's least direct gap, at the zone-boundary point k = (0.5, 0.5, 0), is forbidden or nearly so: its Kane energy 2|p|²/m is under 0.01 eV. No transition at that point up to 3.0 eV higher has a mean Kane energy of 1 eV.", "Direct absorption that is under 1 per μm, but can still matter in a thick piece, begins at the least direct gap of 1.49 eV.", "Some polarisation reaches 1 per μm at 6.15 eV, and each has done so by 6.87 eV. But they don't all reach it at once until 7.10 eV.", "Up to 8 eV, the mean ε₂, smoothed by 0.1 eV, has a peak of 2.6 at 7.4 eV.", "The mean index rises by 0.0091 from 656 to 486 nm, for an Abbe number of 50.6, which doesn't count, since the crystal absorbs at or near those wavelengths.", "Sunlight (AM1.5G) offers 30.0 mA/cm² above the band gap of 1.47 eV, of which a film 500 nm thick on a mirror, with no reflection at its front, absorbs 1.2. With only the radiative loss of a perfect absorber with that gap, a film's efficiency would be 1.2%. That is as uncertain as the absorption near the edge.", "The shift exceeds the gap that it corrects, so the strength of the absorption near the edge is uncertain. Where that absorption is strong, the index is uncertain too, even at long wavelengths. In a magnet one shift for all transitions is crude, and those within an ion's own shell, which colour many such crystals, are missing.", "The remaining notes are on the crystal's structure and ground state.", "The crystal's relaxation moved far from the starting structure.", "The magnetic order is undecided, since the lowest states are too close to rank with confidence."]}, "run_times": {"this_property": ["HSE06 single point with band energies (19 atoms, 24 k-points, bands at 6 k-points, spin-polarised): 2.4 min on 16 vCPUs (Intel Xeon).", "r²SCAN+U single point with independent-particle optics (19 atoms, 120 k-points, 60-point k-mesh for the optics, 159 bands, k·p interpolation between the k-points, spin-polarised): 58 s on 16 vCPUs (AMD EPYC).", "r²SCAN+U single point with independent-particle optics (19 atoms, 120 k-points, 1 k-point for the optics, 34 empty bands, spin-polarised): 4.0 min on 16 vCPUs (Intel Xeon).", "Together these used 2.0 vCPU-hours."]}}